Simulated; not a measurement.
{"what": "Modifying a surface, as before an etch: OH replaced by Cl, on hydroxylated anatase TiO₂(001), with 4.7 terminal OH per nm²", "coverage": "1 exchange in the cell, which is 0.8 per nm², or 1/9 for each (1×1) cell of the unreconstructed face", "series": "The coverage changes, through 1, 2, 4 and 6 in the cell.", "method": "Plane-wave PAW DFT in our DFT code, with a smooth cutoff centred on 570 eV, a Γ-centred 2×2 mesh, a dipole correction, and Gaussian smearing of 0.02 eV, extrapolated to zero. Slabs and gases were relaxed in r²SCAN+rVV10. RPBE, rev-vdW-DF2 and HSE06 are single points on the r²SCAN+rVV10 structures and lattice, and of those only rev-vdW-DF2 has dispersion. The cell keeps the untreated lattice, so a modified layer can be strained. Energies have no zero-point, thermal or spin–orbit terms, and none is a barrier. Each slab's energy had a search for lower electronic states, spin-polarised ones included (a lighter one in HSE06). Each gas is the lowest of a few shapes, in each functional's own lowest spin, which needn't be the measured ground state.", "starting_surface": "Ti₃₆H₁₂O₇₈, over 128.3 Å². The slab was cut from the bulk crystal, with 4 trilayers, of which the lowest 2 are held. Split water has opened every third row of its Ti–O–Ti bridges, at places that were sought with the learned potential PET-MAD and ranked in r²SCAN+rVV10. Its back has the same ending, which is held too. The spacing of the opened rows is this cell's, and the slab leaves out the real clean face's reconstruction. One OH in six gives no hydrogen bond.", "search": "Basin hopping with short anneals, on the learned potentials PET-MAD-XS and PET-MAD-S (1.6), which have no spin, tried 4,149 structures, with the added atoms on the surface, in its bonds and beneath it. The lowest structures with other added elements were also tried here, first on a learned potential. The surface's own atoms could move, but none was added or lost beyond the exchange, which fixes only the net composition. A structure didn't count if a molecule had come off (but for a hydride that hydrogen bonds hold), if two like added atoms had bonded, if one lay among the held atoms, or if it stood over 6 Å above the starting top. DFT calculated 17 of them and relaxed 17, with PET-MAD-S choosing the optimiser's steps. The lowest in this cell needn't be the real surface's form, nor one that it can reach.", "known_errors": "This surface's values haven't been checked against measurements. On elemental metals, r²SCAN+rVV10 overbound 14 measured adatoms by a mean 12% of their bonds (0.41 eV), and RPBE erred by 5%. Against nine measured enthalpies of reactions among main-group gases, the bare electronic energies were off by a mean 2% (0.16 eV) in r²SCAN+rVV10, 8% in RPBE, 5% in rev-vdW-DF2 and 2% in HSE06. Against four of tungsten's fluorides, which also lack spin–orbit coupling, r²SCAN+rVV10 overbound by a mean 7% (0.9 eV). Removal energies haven't been checked against measurements, and aren't etch rates. They can jump by several eV between coverages, with how well the hole heals. Of about 1,600 whose remaining atoms another calculation also reached, a fifth were over 10% lower with the rest in its lowest known form. RPBE's removal energies can be far below the others'. In one test each on Si, TiN and HfO₂, relaxing the slabs in RPBE at its own volume raised them by 1, 5 and 19% (up to 0.65 eV), which closed under a fifth of that difference. A second search, twice as hard and from another seed, ended over 0.05 eV a cell above or below the first in 3 of 78 plain overlayers, and in 33 of 76 rebuilt layers. Those 33 differed by a median 3% of the mean reaction energy (0.04 eV), and four by over 10%. On the same structures and one k-point, VASP differed from our DFT code by a mean 0.7% in both 173 reaction energies (0.01 eV) and 100 removal energies (0.03 eV). Lower structures can still have been missed. A rebuilt layer's shift of levels depends on the structure that its search ended in, which all the methods share. In 76 such layers a second search moved it by a mean 22% (0.24 eV) in r²SCAN+rVV10, and by up to 2 eV, with a change of sign. It moved 78 plain overlayers' shifts by a mean 4%, and seven of those by 0.05 to 0.5 eV.", "lowest_structure_in_r²SCAN+rVV10": "Back bonds broken in the cell, besides those of the atoms that were exchanged: 1. Added atoms that lie beneath a neighbour: 0. A structure with no broken back bond, and no added atom beneath a neighbour, is within 0.01 eV for each added atom, which is too near to rank.", "reaction_energies_eV (negative is downhill)": [{"reaction": "OH(surface) + HCl(g) → Cl(surface) + H₂O(g)", "mean_from_the_starting_surface": {"r²SCAN+rVV10": -0.08, "RPBE": -0.15, "rev-vdW-DF2": -0.08, "HSE06": -0.08}, "methods_on_its_sign": "they agree"}, {"reaction": "OH(surface) + 1/2 Cl₂(g) → Cl(surface) + 1/2 O₂(g) + 1/2 H₂(g)", "mean_from_the_starting_surface": {"r²SCAN+rVV10": 1.44, "RPBE": 1.3, "rev-vdW-DF2": 1.48, "HSE06": 1.55}, "methods_on_its_sign": "they agree"}], "the_modified_layer": {"about": "All in r²SCAN+rVV10, as means over each group. For the surface's own atoms, two numbers are the values before and after the modification. Bonds are judged by distance. A back bond joins two of the starting surface's atoms, other than H and terminal groups, and counts as broken once it's 25% longer or another atom has gone into it. ICOHP (more negative for a stronger covalent bond, and not a bond energy) and the bond order ICOBI come from our DFT code's own, still provisional projection, and compare only between bonds of the same elements. Bader's charges are left out where their basins are in doubt. Löwdin's depend on the projection, and show only trends.", "added_atoms": [{"atoms": "1 Cl, bonded to 1 Ti", "height_over_those_Å": 2.19, "Bader_charge_e": -0.62, "Löwdin_charge_e": -0.36, "Cl–Ti": {"length_Å": 2.31, "ICOHP_eV": -3.86, "ICOBI": 0.74}}], "lowest_and_highest_added_atom_over_the_starting_top_Å": [-0.11, -0.11], "mean_distance_to_the_nearest_like_added_atom_Å": {"Cl": 11.33}, "the_surface's_atoms": [{"atoms": "1 Ti, bonded to 1 Cl of the added atoms", "rise_Å": -0.07, "Bader_charge_e": [2.31, 2.27], "change_of_Löwdin_charge_e": -0.07, "back_bonds_an_atom": {"before": 4.0, "kept": 3.0, "broken": 1.0}, "kept_back_bonds": {"to": "O", "length_Å": [1.997, 1.956], "ICOHP_eV": [-3.67, -4.12], "ICOBI": [0.525, 0.624]}}], "broken_back_bonds_in_the_cell": 1}, "levels_eV": {"about": "The edges are the highest filled and lowest empty levels on the mesh, from the vacuum over the top face. The whole slab's are often states of its untreated back, so the upper half's take only levels with a third or more of their weight above about the starting slab's middle, and can jump by 1 eV or more as a level crosses that share. They are a thin slab's, which may be surface states, and aren't the bulk's ionisation energy or electron affinity.", "edges": {"r²SCAN+rVV10": {"before": {"whole_slab": [-7.97, -5.15], "upper_half": [-7.97, -5.15]}, "after": {"whole_slab": [-8.24, -5.43], "upper_half": [-8.24, -5.43]}}, "HSE06": {"before": {"whole_slab": [-8.77, -4.8], "upper_half": [-8.77, -4.8]}, "after": {"whole_slab": [-8.97, -5.08], "upper_half": [-8.97, -5.08]}}}, "rise_of_the_vacuum_level_over_the_held_atoms'_potential": {"r²SCAN+rVV10": 0.29, "RPBE": 0.29, "rev-vdW-DF2": 0.28, "HSE06": 0.29}}, "other_structures": {"others_that_r²SCAN+rVV10_relaxed_to_within_0.01_to_0.2_eV_a_cell": 10, "some_with_other_sites_or_bonds (which needn't be the next lowest)": [{"r²SCAN+rVV10_energy_above_this_one_eV_a_cell": 0.01, "added_atoms": "1 Cl bonded to 1 Ti. Broken bonds of the surface's own: 0."}]}, "structure": {"about": "Relaxed in r²SCAN+rVV10, in Cartesian Å, and without its 90 deepest atoms.", "cell": [[11.325, 0.0, 0.0], [0.0, 11.325, 0.0], [0.0, 0.0, 31.0]], "added": ["Cl 7.77 6.00 13.68"], "others": ["H 10.43 5.23 13.60", "H 7.60 7.98 13.36", "H 2.57 2.45 13.31", "H 3.78 4.06 13.08", "O 11.19 5.03 13.03", "H 0.09 3.48 13.03", "O 7.54 8.90 13.03", "O 3.84 5.05 13.00", "O 3.47 2.50 12.95", "O 0.21 2.49 12.93", "O 3.80 7.76 12.11", "O 11.29 11.09 12.11", "O 3.80 11.09 12.09", "O 11.26 7.75 12.06", "O 7.53 0.19 12.04", "O 7.54 3.59 11.89", "Ti 3.81 6.05 11.57", "Ti 7.54 9.80 11.52", "Ti 0.01 1.46 11.51", "Ti 11.32 6.06 11.51", "Ti 7.56 5.29 11.49", "Ti 3.76 1.43 11.48", "Ti 3.79 9.41 11.34", "Ti 11.29 9.44 11.33", "Ti 7.55 1.84 11.27", "O 1.87 5.79 11.11", "O 5.75 5.81 11.11", "O 9.40 5.76 11.07", "O 5.60 1.84 11.03", "O 9.47 1.81 11.02", "O 9.39 9.48 11.01", "O 5.69 9.47 11.01", "O 1.88 9.43 11.01", "O 1.89 1.57 10.99"]}, "run_times": ["r²SCAN+rVV10 relaxation of the starting surface in our DFT code, with other functionals' single points (126 atoms): 705 s on 16 vCPUs (AMD EPYC).", "r²SCAN+rVV10 relaxations of a gas in our DFT code, with other functionals' single points, 5 runs (2 to 3 atoms): 29 to 800 s each on 8 vCPUs (AMD EPYC).", "r²SCAN+rVV10 relaxations with the treatment undone, in our DFT code (126 atoms): 680 s on 16 vCPUs (Intel Xeon).", "HSE06 single points in our DFT code, from r²SCAN+rVV10's states (126 atoms): 58 s on one H100.", "basin hopping on the learned potentials PET-MAD-XS and PET-MAD-S (1.6), 2 runs (125 atoms): 1,453 to 1,610 s each on 16 vCPUs (AMD EPYC, Intel Xeon).", "r²SCAN+rVV10 relaxations of a coverage's candidates in our DFT code, with other functionals' single points, 2 runs (125 atoms): 810 to 3,304 s each on 16 vCPUs (AMD EPYC).", "relaxations with a learned potential, and not DFT (125 atoms): 3 s on one shared H100.", "a look for atoms to remove, on the learned potential PET-MAD-S (1.6): 1 s on 16 vCPUs (AMD EPYC).", "HSE06 single points in our DFT code, from r²SCAN+rVV10's states (125 atoms): 52 s on one H200."]}